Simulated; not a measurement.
{"formula": "CdIn2SnBr6", "space_group": "P4mm", "property": "Bader charges", "method": {"name": "r²SCAN+rVV10, with Bader's analysis of the density", "program": "our DFT code", "known_error": "In our tests on over 100 crystals, our DFT code's and VASP's mean charges of an element differed by 0.01 e in the median, and by about 0.3 e at most, in perchlorates, where our DFT code's match a calculation with all the electrons."}, "notes": ["A Bader charge is not an oxidation state: in a salt it's usually smaller, and in an alloy it also counts how the atoms share the space.", "Our own script averages the atoms' charges, and gives any maximum of the density on a bond between two like atoms of a non-metal or metalloid to those atoms.", "The values leave out spin–orbit coupling.", "The remaining notes are on the crystal's structure and ground state.", "The gap of a halide in r²SCAN+rVV10 is typically 25 to 35% too narrow, by our tests."], "caution": "The crystal's structure or ground state is in some doubt; see the notes after the results.", "values": {"mean_charges_e": {"Cd": 1.07, "In": 0.77, "Sn": 1.21, "Br": -0.64}, "mean_basin_volumes_Å3": {"Cd": 17.6, "In": 38.7, "Sn": 22.3, "Br": 39.1}}, "structure": {"cell": {"a": 7.803, "c": 5.845}, "sites": [["Cd", "1a", 0, 0, 0], ["In", "2c", 0.5, 0, 0.4191], ["Sn", "1b", 0.5, 0.5, 0.0197], ["Br", "1a", 0, 0, 0.5559], ["Br", "1b", 0.5, 0.5, 0.5516], ["Br", "4d", 0.241, 0.241, 0.1015]], "relaxed_in": "r²SCAN+rVV10", "starting_structure": "a calculated one from the Alexandria database"}, "ground_state": {"method": "r²SCAN+rVV10", "program": "our DFT code", "energy_above_hull_meV_per_atom": 99, "magnetic_order": "none"}, "notes_on_the_results": {"notes": ["The remaining notes are on the crystal's structure and ground state.", "The crystal's strongest bonds, judged by their lengths, formed layers before its relaxation, and now form a three-dimensional network."]}, "run_times": {"this_property": ["Our DFT code, r²SCAN+rVV10 single point with Bader charges (10 atoms, 175 k-points): 48 s on 4 vCPUs (Intel Xeon)."]}}